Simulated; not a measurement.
{"formula": "Nb2Co21B6", "space_group": "Fm-3m", "property": "surface energy and work function", "of": {"face": "(1 0 0)", "termination": "half a plane of Nb, with B at 0.25 Å beneath it as cut"}, "method": {"name": "r²SCAN on a slab", "program": "dft", "known_error": "In our r²SCAN tests on four faces of Fe and Ni, work functions were 0.25 to 1.0 eV too low, and Fe's mean surface energy matched measurement; other magnets' are untested."}, "notes": ["The slab was started in the crystal's magnetic order, and no other was tried at the face.", "The surface stress is rough: in our test on one face of a metal, it went from 0.8 to 1.9 N/m with the mesh and the thickness.", "The moments are sizes, for each element's outermost atoms, however deep those lie. Each is within a sphere whose radius is about 0.4 of its atom's shortest bond, so a change in that bond at the face changes the value by that alone.", "The cut leaves half of one plane on each side, and a face that ends in a whole plane can have very different values.", "The cut breaks 36.6 Co–Co (2.33 to 2.59 Å), 29.3 Nb–Co (2.42 to 2.86 Å) and 14.6 Co–B (2.09 Å) bonds per nm², for the two new faces together.", "The slab is bare and stoichiometric. A learned potential (PET-OMat) chose its cut and starting positions, from which r²SCAN relaxed it. A reconstruction may have been missed, and no other thickness was tried.", "The remaining notes are on the crystal's structure and ground state.", "r²SCAN puts the magnetic metals Cr, Fe and Co too low in energy beside many of their compounds, so one that has been made can seem unstable, most of all where that element is among its competing phases.", "r²SCAN can give a metal moments that are too large, or that the real one lacks, and can choose the wrong order."], "values": {"surface_energy_J_per_m2": 3.04, "work_function_eV": 3.88, "tensile_surface_stress_averaged_over_directions_N_per_m": 1.6, "outer_atoms_move_out_from_slab_middle_A": {"Nb": -0.28}, "moment_within_spheres_of_topmost_atoms_μB": {"Co": 1.83}, "their_moment_within_spheres_in_the_crystal_μB": {"Co": 1.62}}, "structure": {"cell": {"a": 10.455}, "sites": [["Nb", "8c", 0.25, 0.25, 0.25], ["Co", "4a", 0, 0, 0], ["Co", "32f", 0.3834, 0.3834, 0.3834], ["Co", "48h", 0, 0.1713, 0.1713], ["B", "24e", 0.2743, 0, 0]], "relaxed_in": "r²SCAN", "starting_structure": "a calculated one from the Materials Project", "slab": {"atoms": 58, "thickness_A": 10.5, "surface_cell": {"a": 7.39, "b": 7.39, "gamma": 90.0}}}, "ground_state": {"method": "r²SCAN", "program": "dft", "energy_above_hull_meV_per_atom": 22, "magnetic_order": "ferromagnetic"}, "notes_on_the_results": {"notes": ["Another cut of this face gives 2.93 J/m², as the mean of its two sides.", "Another cut of this face gives 3.0 J/m², as the mean of its two sides."]}, "run_times": {"this_property": ["The learned potential PET-OMat, first guess at the structure, which DFT may not use (29 atoms): 8 s on 4 vCPUs (AMD EPYC).", "The learned potential PET-OMat, screening and relaxations of candidate slabs, 3 runs (at most 96 atoms): from 40 s (1 face) to 49 s (3 faces) on 16 vCPUs (Intel Xeon), summing to 2.3 min.", "r²SCAN relaxation in a fixed cell (58 atoms, 25 k-points, spin-polarised, cell with vacuum, 11 steps): 9 s on one H100 GPU.", "r²SCAN relaxation in a fixed cell, 2 runs (spin-polarised, cell with vacuum): 2.0 min (58 atoms, 25 k-points, 7 steps) and 10 min (87 atoms, 20 k-points, 11 steps) on 16 vCPUs (AMD EPYC).", "r²SCAN single point, 4 runs (spin-polarised): from 92 s (58 atoms, 64 k-points, cell with vacuum) to 13 min (87 atoms, 48 k-points, cell with vacuum) on 16 vCPUs, summing to 20 min.", "r²SCAN single point, 2 runs (29 atoms, spin-polarised): 9 s (704 k-points) and 10 s (864 k-points) on one H100 GPU.", "r²SCAN relaxation in a fixed cell, 2 runs (58 atoms, 25 k-points, spin-polarised, cell with vacuum, 6 steps): 6.0 to 7.0 min each on 16 vCPUs (Intel Xeon).", "r²SCAN single point, 2 runs (58 atoms, 64 k-points, spin-polarised, cell with vacuum): 1.7 to 2.6 min each on 16 vCPUs (AMD EPYC).", "Together these used 14 vCPU-hours and 28 s of an H100.", "These runs were for 5 cuts of its faces together."]}}